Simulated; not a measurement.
{"formula": "AgF", "space_group": "P6_3/mcm", "property": "refractive index and optical absorption", "method": {"name": "r²SCAN by independent particles, moved to HSE06's gap, without excitons, local fields, phonons or spin–orbit coupling", "program": "dft", "known_error": "In our tests on 54 crystals with direct gaps over 1.2 eV, it missed the refractive index measured below the gap by 3% on average, while Abbe numbers were about a quarter too high, and absorption near the edge was often only half the measured."}, "notes": ["The onsets share the error of HSE06's gap. In our tests on 80 compounds of Cu or Ag, HSE06 missed the measured gap by 0.35 eV on average, and was usually too narrow.", "Coordinates of k are in the reciprocal axes of the conventional cell.", "The remaining notes are on the crystal's structure and ground state.", "r²SCAN puts Cu's and Ag's filled d levels too high, so such a compound's gap is typically 1 to 2 eV too narrow, and can close."], "caution": "Some of these results are doubtful; see the notes after them.", "structure": {"cell": {"a": 6.596, "c": 5.059}, "sites": [["Ag", "6g", 0.2574, 0, 0.25], ["F", "6g", 0.6097, 0, 0.25]], "relaxed_in": "r²SCAN", "starting_structure": "a calculated one from the Alexandria database"}, "values": {"refractive_index_at_long_wavelengths": 2.1, "electronic_permittivity": 4.42, "refractive_index_at_589_nm": 2.52, "refractive_index_at_589_nm_by_polarisation": {"across c": 2.69, "along c": 2.13}, "birefringence_at_long_wavelengths": 0.159, "birefringence_at_589_nm": 0.562, "abbe_number": null, "onset_of_direct_absorption_at_1_per_μm_eV": 2.1, "onset_above_band_gap_eV": 0.43, "onset_of_direct_absorption_at_10_per_μm_eV": 2.49, "direct_absorption_at_589_nm_per_μm": 1.0, "efficiency_of_an_ideal_solar_cell_0.5_μm_thick_by_direct_absorption_percent": 15.0}, "measured": ["Measured on AgF (NaCl type, Fm-3m): electronic permittivity 3 (infrared reflectivity oscillator fit).", "Measured on AgF (Fm-3m): refractive index 1.73.", "Measured on AgF (phase not stated): refractive index 1.73 (extrapolated to infinite wavelength).", "Measured on AgF (Fm-3m): refractive index 1.8 (at 589 nm)."], "ground_state": {"method": "r²SCAN", "program": "dft", "energy_above_hull_meV_per_atom": 61, "magnetic_order": "none"}, "notes_on_the_results": {"notes": ["Every transition is moved up by 1.04 eV, which makes the least direct gap 2.07 eV, as in HSE06. The band gap in HSE06 is 1.67 eV, and without phonons nothing is absorbed between the two.", "The transition across r²SCAN's least direct gap, at a point near k = (0.12, 0, 0), is weak: its Kane energy 2|p|²/m is 0.01 eV, as a mean over polarisations (0.02 across c and 0.00 along c). No transition at that point up to 3.0 eV higher has a mean Kane energy of 1 eV.", "Some polarisation reaches 1 per μm at 2.09 eV, and at 2.61 eV all of them do, a spread of 0.53 eV. By axis, it is first reached at 2.09 eV across c and 2.61 eV along c.", "Up to 9 eV, the mean ε₂, smoothed by 0.1 eV, has peaks of 6.2 at 2.7 eV, 3.2 at 4.2 eV and 2.1 at 6.5 eV.", "Light of 589 nm lies above the direct gap, so the index there is the real part of a complex one, which we haven't tested and which can change fast with the wavelength. The mean index rises by 0.9709 from 656 to 486 nm, for an Abbe number of 1.6, which doesn't count, since the crystal absorbs at or near those wavelengths.", "Sunlight (AM1.5G) offers 23.2 mA/cm² above the band gap of 1.67 eV, of which a film 500 nm thick on a mirror, with no reflection at its front, absorbs 12.0 by direct transitions. With only the radiative loss of a perfect absorber with that gap, a film's efficiency would be 15.0%. With so indirect a gap a real film also absorbs with a phonon's help, as silicon does, and could be far more efficient. That is as uncertain as the absorption near the edge.", "The shift exceeds the gap that it corrects, so the strength of the absorption near the edge is uncertain.", "The remaining notes are on the crystal's structure and ground state.", "The crystal lies 61 meV per atom above another structure of this formula, one from our own calculations in space group P6_3/mmc.", "Another structure of this formula, a measured one (COD 9008598) in space group Fm-3m, lies 41 meV per atom below the crystal."]}, "run_times": {"this_property": ["HSE06 single point with band energies (12 atoms, 96 k-points, bands at 3 k-points): 41 s on 16 vCPUs (Intel Xeon).", "r²SCAN single point with independent-particle optics (12 atoms, 189 k-points, 118 bands, k·p interpolation between the k-points): 78 s on 4 vCPUs (Intel Xeon).", "r²SCAN single point with independent-particle optics (12 atoms, 189 k-points, 1 k-point for the optics, 17 empty bands): 19 s on 4 vCPUs (Intel Xeon).", "Together these used 17 vCPU-minutes."]}}